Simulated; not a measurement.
{"material": "amorphous SiO₂/largely crystalline HfO₂ with an oxide layer of Nd", "family": "dipole layers between amorphous silica and largely crystalline hafnia", "design": {"dopant": "Nd", "codopant": null, "share": 50}, "added_cations_1e14_per_cm2": {"Nd": 7.26}, "method": "Learned potentials made this structure. NEP89 quenched the two films, and PET-MAD relaxed them, and then, with every mass set to 25 u, melted the middle of the stack at 5000 K, held it at 3200 K for 4.5 ps, cooled it to 1400 K in 9 ps and then to 100 K, and relaxed it. r²SCAN in our DFT code at 500 eV (PAW, Γ point, dipole correction) then relaxed it for up to 12 steps, towards 0.12 eV/Å. Atoms tagged 0 stayed where the potentials put them, and those tagged 2 moved as one body. The undoped stacks' and crystalline oxides' values were calculated beforehand in our DFT code, with the same PAW files. A threshold shift is the vacuum step of a blank, which is the same stack with a layer of HfO₂, less this stack's. The learned potential is poor for open 4f shells, so it melted La in place of Nd, and only the DFT relaxation tells the two apart. There Nd is trivalent, with its 4f electrons held in the core, so their levels are left out of the gap.", "check_against_measurements": "This method missed its check: for six elements, differences between mean shifts were 0.32 V off, where 0.25 was allowed and predicting no change gives 0.44. That supports a large change's direction, and not its size. The other quantities are unchecked. No measured shift was compared for Nd.", "limits": "There is no silicon channel, gate metal or fixed charge, and the layer was put at the interface by hand. The potentials have no explicit long-range electrostatics. PET-MAD's energies favour large dipoles more than r²SCAN's do, so it probably exaggerates differences between layers. The slab's free faces can set its gap. The melt's height is fixed by an assumed volume for each oxide, which the added thickness mostly repeats.", "note": "This is one small glass. Its step scatters from glass to glass by 0.6 to 1.2 V, depending on the layer, so only the mean of many is a prediction. A state's shares are as our DFT code divides it among the atoms, and another division would give other shares.", "caution": "Some of these results are doubtful; see the notes after them.", "zero_of_the_shifts": "The blank only adds HfO₂ to HfO₂, which should shift nothing, yet its vacuum step lies 0.26 ± 0.05 V from that of the stack with no layer, for an unknown cause. So the zero of these shifts is unsure by about that much, and those from the blank were mostly more negative than the measured ones.", "threshold_shift_of_all_cells_V": {"mean": -0.508, "standard_error": 0.069, "cells": 127, "mean_from_the_stack_with_no_layer": -0.242}, "r2SCAN": {"vacuum_step_hafnia_less_silica_eV": -0.977, "slab_gap_eV": 4.276, "highest_filled_state_shares": {"O": 0.95, "Si": 0.03, "Hf": 0.0, "Nd": 0.02}, "lowest_empty_state_shares": {"O": 0.42, "Si": 0.0, "Hf": 0.53, "Nd": 0.05}, "threshold_shift_V": -0.412, "largest_force_left_eV_per_angstrom": 0.177, "dopants": {"Nd": {"effective_coordination_number": 5.32, "oxygen_bond_angstrom": 2.397, "share_of_its_oxygens_on_Si": 0.32, "share_of_its_oxygens_on_Hf": 0.68}}, "Si_O_Si_bridges": 44, "oxygens_on_one_Si": 8, "O_O_bonds": 0}, "structure_from_the_learned_potentials": {"cell_angstrom": [10.5, 10.5, 29.0], "elements": "O O O Si O O Si Si O O O O O O Si O O Si Si O O O Si O O Si Si Si Si O O O Si Si O O O O O O O O O Si O Si O O O O O O Si Si Si O Si O Si O Si O O Si O Si Si O O O O O O O Hf O O O Hf O O O Hf O O O O Hf Hf Hf O Hf Hf Hf O Hf Hf O Hf O Hf Hf O O O Hf Hf O O O O O Hf O O O Hf O O O Hf Hf O Hf O Hf Hf O O O O O O O O O Hf O O O O O O O O O O Nd O O O Nd O Nd Nd O O O Nd Nd O Nd O Nd", "tags": "00101011101100111000011000001111010101111000110011001100011111110000110021212221121112122211212111211121221221111212221222212111111222112222121211111111111111111111", "positions_angstrom": [[1.993, 1.491, 8.715], [4.124, 2.274, 7.318], [2.125, 8.303, 12.251], [9.264, 4.665, 5.793], [1.042, 10.466, 11.212], [5.684, 2.677, 5.286], [4.43, 10.156, 9.388], [3.752, 4.475, 10.761], [7.959, 1.107, 10.004], [8.797, 4.752, 7.348], [8.842, 9.268, 10.249], [0.83, 5.608, 9.327], [2.145, 7.383, 7.778], [10.11, 0.345, 8.47], [6.418, 5.61, 10.203], [7.194, 8.678, 12.213], [3.487, 3.718, 9.408], [0.971, 0.713, 7.707], [4.201, 2.12, 5.712], [4.209, 0.537, 5.35], [8.827, 8.846, 5.803], [4.452, 3.382, 11.752], [8.665, 10.42, 9.095], [0.707, 1.694, 6.424], [6.186, 9.282, 5.782], [2.077, 8.446, 6.545], [9.853, 7.606, 6.113], [4.667, 9.713, 6.171], [4.649, 1.704, 11.635], [8.678, 7.19, 17.867], [8.617, 2.762, 12.048], [6.628, 4.751, 8.85], [0.854, 7.152, 8.742], [8.748, 4.124, 11.169], [7.365, 2.613, 7.417], [4.85, 5.593, 10.565], [4.688, 10.034, 7.759], [3.109, 9.393, 9.896], [10.072, 5.035, 11.551], [0.854, 8.128, 9.996], [4.802, 7.787, 12.035], [10.065, 7.369, 7.739], [2.804, 2.816, 5.139], [7.881, 3.848, 8.335], [4.435, 1.169, 10.095], [7.806, 1.406, 11.595], [1.689, 9.894, 7.15], [1.978, 3.761, 7.416], [0.978, 3.066, 10.714], [6.707, 7.178, 10.127], [3.549, 8.567, 5.87], [7.71, 10.076, 7.806], [4.611, 7.131, 13.516], [0.938, 4.643, 10.625], [2.926, 2.761, 8.285], [8.186, 3.61, 5.12], [1.425, 3.113, 6.031], [5.694, 9.495, 10.161], [8.72, 9.189, 11.889], [8.641, 0.279, 12.455], [6.051, 8.276, 11.14], [9.694, 8.351, 12.804], [6.24, 1.497, 12.026], [1.828, 9.102, 10.898], [9.304, 6.249, 5.377], [7.235, 2.443, 5.795], [7.643, 9.903, 6.196], [7.726, 0.898, 5.504], [8.823, 3.621, 9.627], [2.377, 5.13, 11.376], [0.268, 4.088, 5.46], [0.856, 7.983, 5.562], [8.406, 4.856, 23.827], [6.839, 7.965, 19.848], [1.862, 3.104, 23.451], [2.97, 1.442, 18.402], [8.403, 1.357, 23.823], [0.39, 10.105, 22.066], [9.776, 8.354, 22.352], [6.984, 2.024, 16.048], [5.616, 5.865, 13.735], [0.388, 3.106, 22.064], [5.491, 5.317, 18.181], [3.046, 9.967, 16.523], [9.796, 1.6, 20.139], [3.113, 10.111, 21.868], [3.604, 8.189, 19.931], [1.862, 10.104, 23.453], [1.862, 6.603, 23.447], [7.113, 6.604, 23.455], [7.306, 9.314, 16.26], [3.516, 3.053, 19.648], [4.528, 8.356, 22.35], [10.478, 3.448, 19.08], [3.156, 8.356, 23.819], [3.385, 10.177, 19.666], [6.65, 9.003, 18.203], [5.14, 3.191, 18.393], [7.109, 3.104, 23.452], [0.961, 7.323, 15.605], [8.078, 3.787, 16.297], [10.371, 6.492, 17.02], [0.713, 1.355, 23.879], [0.319, 4.544, 17.205], [3.156, 4.854, 23.818], [9.776, 1.354, 22.352], [8.292, 6.638, 19.784], [5.965, 8.358, 23.88], [5.638, 3.103, 22.062], [4.5, 1.362, 20.345], [10.108, 9.981, 17.385], [1.529, 3.907, 13.996], [9.772, 10.119, 19.405], [3.115, 6.606, 21.864], [5.736, 7.271, 17.36], [5.641, 6.606, 22.065], [4.524, 1.354, 22.352], [0.715, 4.857, 23.877], [4.933, 8.19, 14.694], [8.364, 10.105, 21.868], [7.111, 10.105, 23.452], [9.774, 4.855, 22.352], [8.406, 8.354, 23.825], [1.424, 0.379, 17.197], [0.715, 8.352, 23.878], [2.649, 6.352, 19.663], [0.933, 3.099, 15.761], [4.286, 4.926, 20.192], [1.821, 4.169, 19.561], [9.453, 2.823, 15.215], [9.655, 4.952, 20.185], [8.363, 6.605, 21.869], [0.391, 6.604, 22.058], [5.964, 4.854, 23.876], [6.287, 4.807, 16.39], [8.896, 5.612, 15.646], [4.527, 4.854, 22.348], [5.962, 1.354, 23.878], [3.109, 3.1, 21.865], [3.155, 1.356, 23.827], [8.572, 3.261, 18.143], [8.36, 3.108, 21.868], [9.633, 8.334, 20.254], [5.642, 10.106, 22.059], [6.992, 5.11, 19.444], [0.588, 2.135, 17.644], [3.18, 6.443, 13.998], [4.72, 1.35, 16.695], [7.395, 4.984, 11.35], [3.094, 2.895, 15.927], [7.862, 0.106, 18.831], [7.213, 2.388, 19.758], [1.419, 10.092, 19.197], [0.864, 6.799, 13.294], [1.158, 1.63, 12.569], [0.88, 1.068, 15.267], [3.551, 5.912, 17.93], [5.017, 10.093, 18.374], [7.056, 7.072, 15.388], [8.745, 0.493, 15.682], [3.564, 1.302, 12.736], [3.296, 7.736, 16.349], [1.168, 6.961, 18.51], [3.844, 4.124, 14.168]]}, "structure_after_r2SCAN": {"cell_angstrom": [10.5, 10.5, 29.0], "elements": "O O O Si O O Si Si O O O O O O Si O O Si Si O O O Si O O Si Si Si Si O O O Si Si O O O O O O O O O Si O Si O O O O O O Si Si Si O Si O Si O Si O O Si O Si Si O O O O O O O Hf O O O Hf O O O Hf O O O O Hf Hf Hf O Hf Hf Hf O Hf Hf O Hf O Hf Hf O O O Hf Hf O O O O O Hf O O O Hf O O O Hf Hf O Hf O Hf Hf O O O O O O O O O Hf O O O O O O O O O O Nd O O O Nd O Nd Nd O O O Nd Nd O Nd O Nd", "tags": "00101011101100111000011000001111010101111000110011001100011111110000110021212221121112122211212111211121221221111212221222212111111222112222121211111111111111111111", "positions_angstrom": [[1.993, 1.491, 8.715], [4.124, 2.274, 7.318], [2.15, 8.425, 12.215], [9.264, 4.665, 5.793], [0.979, 10.508, 11.145], [5.684, 2.677, 5.286], [4.445, 10.206, 9.356], [3.697, 4.398, 10.792], [7.998, 1.12, 9.964], [8.797, 4.752, 7.348], [8.823, 9.25, 10.231], [0.801, 5.605, 9.277], [2.145, 7.383, 7.778], [10.11, 0.345, 8.47], [6.443, 5.545, 10.244], [7.131, 8.576, 12.099], [3.56, 3.734, 9.372], [0.971, 0.713, 7.707], [4.201, 2.12, 5.712], [4.209, 0.537, 5.35], [8.827, 8.846, 5.803], [4.043, 3.194, 11.879], [8.673, 10.412, 9.082], [0.707, 1.694, 6.424], [6.186, 9.282, 5.782], [2.077, 8.446, 6.545], [9.853, 7.606, 6.113], [4.667, 9.713, 6.171], [4.698, 1.621, 11.579], [8.712, 7.618, 17.371], [8.705, 2.757, 11.998], [6.611, 4.68, 8.891], [0.854, 7.152, 8.742], [8.839, 4.129, 11.142], [7.365, 2.613, 7.417], [4.965, 5.341, 10.812], [4.688, 10.034, 7.759], [3.107, 9.479, 9.857], [10.143, 5.05, 11.526], [0.869, 8.134, 9.99], [4.664, 7.878, 11.681], [10.065, 7.369, 7.739], [2.804, 2.816, 5.139], [7.881, 3.848, 8.335], [4.491, 1.237, 9.996], [7.844, 1.453, 11.533], [1.689, 9.894, 7.15], [1.978, 3.761, 7.416], [1.132, 3.115, 10.707], [6.608, 7.113, 9.977], [3.549, 8.567, 5.87], [7.71, 10.076, 7.806], [4.601, 7.404, 13.227], [0.986, 4.678, 10.593], [2.926, 2.761, 8.285], [8.186, 3.61, 5.12], [1.425, 3.113, 6.031], [5.776, 9.571, 10.04], [8.656, 9.15, 11.863], [8.494, 0.24, 12.444], [6.025, 8.28, 10.944], [9.573, 8.305, 12.827], [6.292, 1.73, 11.906], [1.822, 9.175, 10.854], [9.304, 6.249, 5.377], [7.235, 2.443, 5.795], [7.643, 9.903, 6.196], [7.726, 0.898, 5.504], [8.872, 3.626, 9.599], [2.404, 5.276, 11.265], [0.268, 4.088, 5.46], [0.856, 7.983, 5.562], [8.521, 4.966, 23.234], [6.838, 8.1, 19.322], [1.977, 3.214, 22.858], [3.06, 1.538, 17.868], [8.519, 1.467, 23.23], [0.505, 10.215, 21.472], [9.892, 8.464, 21.759], [6.995, 2.138, 15.457], [5.68, 6.19, 13.397], [0.503, 3.216, 21.471], [5.509, 5.447, 17.601], [3.067, 10.221, 15.86], [9.891, 1.699, 19.566], [3.228, 10.222, 21.275], [3.611, 8.277, 19.236], [1.978, 10.215, 22.86], [1.978, 6.713, 22.854], [7.228, 6.714, 22.862], [7.388, 9.507, 15.687], [3.638, 3.129, 19.065], [4.644, 8.466, 21.756], [10.544, 3.604, 18.566], [3.272, 8.467, 23.226], [3.452, 10.277, 19.06], [6.779, 9.117, 17.628], [5.275, 3.248, 17.842], [7.224, 3.214, 22.858], [1.046, 7.562, 15.327], [7.995, 3.922, 15.829], [10.379, 6.709, 16.621], [0.829, 1.466, 23.286], [0.34, 4.753, 16.774], [3.272, 4.964, 23.224], [9.892, 1.465, 21.759], [8.326, 6.831, 19.228], [6.081, 8.468, 23.286], [5.754, 3.214, 21.468], [4.646, 1.441, 19.751], [10.112, 10.292, 16.785], [1.629, 4.515, 13.872], [9.846, 10.256, 18.804], [3.23, 6.716, 21.27], [5.831, 7.369, 16.777], [5.756, 6.716, 21.472], [4.639, 1.464, 21.758], [0.831, 4.967, 23.284], [4.997, 8.531, 14.297], [8.48, 10.215, 21.275], [7.227, 10.215, 22.858], [9.89, 4.965, 21.759], [8.522, 8.465, 23.232], [1.479, 0.6, 16.6], [0.831, 8.462, 23.285], [2.691, 6.415, 19.106], [0.917, 3.376, 15.323], [4.416, 5.035, 19.573], [1.932, 4.261, 19.03], [9.462, 3.088, 14.801], [9.715, 5.11, 19.613], [8.478, 6.715, 21.276], [0.506, 6.714, 21.464], [6.08, 4.965, 23.283], [6.074, 4.814, 15.757], [8.826, 5.796, 15.339], [4.643, 4.964, 21.754], [6.078, 1.464, 23.285], [3.225, 3.21, 21.271], [3.27, 1.466, 23.234], [8.62, 3.304, 17.609], [8.476, 3.218, 21.274], [9.704, 8.488, 19.694], [5.758, 10.216, 21.466], [7.125, 5.297, 18.692], [0.759, 2.358, 17.14], [3.267, 6.692, 13.891], [4.791, 1.401, 16.129], [7.524, 5.036, 11.345], [3.11, 2.836, 15.373], [7.867, 0.248, 18.347], [7.297, 2.418, 19.195], [1.481, 10.193, 18.551], [0.95, 6.837, 13.166], [1.64, 1.594, 12.45], [0.822, 1.305, 14.667], [3.549, 6.018, 17.312], [5.039, 10.105, 17.716], [7.173, 7.357, 14.807], [8.793, 0.708, 15.059], [3.801, 0.807, 12.579], [3.468, 8.024, 15.967], [1.112, 7.037, 18.163], [4.048, 4.517, 14.156]]}, "notes_on_the_results": {"known_limit": "Where our DFT code holds a lanthanide's 4f shell in the core, it uses pslibrary's PAW files with an added f projector. That projector was set by agreement with VASP, so a repeat in VASP isn't wholly independent. "}, "run_times": ["melt and quench of 2 cells with the learned potential PET-MAD, 64 runs (164 atoms): 2,869 to 5,592 s each on 4 vCPUs (AMD EPYC, Intel Xeon).", "r²SCAN relaxation in our DFT code, 127 runs (164 atoms): 146 to 1,504 s each on 16 vCPUs (AMD EPYC, Intel Xeon).", "HSE06 single point in our DFT code, 4 runs (164 atoms): 504 to 680 s each on 16 vCPUs (AMD EPYC, Intel Xeon)."]}